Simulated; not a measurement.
{"formula": "La4RuZn2", "space_group": "C2/m", "property": "relaxed structure and formation energy", "method": {"name": "r²SCAN", "program": "dft", "known_error": "On alloys and other crystals with few anions or none in our tests, it missed measured formation enthalpies by 0.05 eV per atom and volumes by 1.5% on average. Its competing phases and elements may have used any of our builds. Put on one zero, their energies agreed within 0.13 meV per atom in nine of ten, but about one magnetic run in fifty ended in another state."}, "notes": ["A learned potential took the relaxation's first steps, and DFT finished it. No distortion of lower symmetry was looked for, except any that an order of spins or orbitals brings, so the crystal may be unstable against one.", "The hull is built from a list of measured and predicted phases of these elements, in the same method. Most of those were relaxed by a learned potential and then loosely by DFT, which in a few left the potential's cell as it was.", "In our tests the cohesive energies of 22 transition metals missed by 0.4 eV per atom on average, and a compound carries its elements' errors in proportion.", "The states at the Fermi level are averaged over about 0.1 eV.", "A label such as La1 counts that element's sites, in the structure's order.", "The formation energy is relative to double hcp La, hcp Ru and hcp Zn.", "Our list of phases has no other structure of this formula, so none was compared."], "structure": {"cell": {"a": 11.04, "b": 4.861, "c": 8.662, "beta": 122.63}, "sites": [["La", "4i", 0.0802, 0, 0.353], ["La", "4i", 0.3205, 0, 0.9338], ["Ru", "2a", 0, 0, 0], ["Zn", "4i", 0.3733, 0, 0.3418]], "relaxed_in": "r²SCAN", "before_relaxation": {"source": "a calculated one from the Alexandria database", "space_group": "C2/m", "cell": {"a": 11.138, "b": 4.847, "c": 8.705, "beta": 122.82}, "sites": [["La", "4i", 0.0783, 0, 0.3555], ["La", "4i", 0.3229, 0, 0.9354], ["Ru", "2a", 0, 0, 0], ["Zn", "4i", 0.3667, 0, 0.3375]]}}, "values": {"formation_energy_eV_per_atom": -0.279, "energy_above_hull_meV_per_atom": 50, "cohesive_energy_eV_per_atom": 3.85, "band_gap_eV": 0.0, "states_at_fermi_level_per_eV_per_atom": 1.03, "unenhanced_sommerfeld_coefficient_mJ_per_K2_per_mol_of_atoms": 2.43, "density_g_per_cm3": 6.68, "volume_Å3_per_atom": 27.96, "magnetic_order": "none", "dimensions_of_bonding": 3, "is_polar": false, "nearest_neighbours_Å": {"Zn–Zn": 2.66, "La–Ru": 2.69}, "neighbours": {"La1": "1 Ru at 2.69 Å, 5 Zn (1 at 3.29, 2 at 3.30 and 2 at 3.42 Å) and 8 La at 3.73 to 4.03 Å", "La2": "2 Ru at 2.99 Å, 3 Zn (1 at 3.26 and 2 at 3.27 Å) and 8 La at 3.40 to 4.03 Å [1 more Ru at 3.88 Å]", "Ru": "6 La (2 at 2.69 and 4 at 2.99 Å) [octahedron, uneven bonds, angles 71 to 109°]", "Zn": "1 Zn at 2.66 Å and 8 La at 3.26 to 3.42 Å"}, "shortest_distances_of_other_pairs_Å": {"Ru–Zn": 3.55}, "lowest_mixture_of_other_formulas": [{"formula": "La4Ru", "space_group": "I4_1/amd", "share_of_atoms": 0.446, "formation_energy_eV_per_atom": -0.244, "structure_is_from": "Alexandria"}, {"formula": "LaZn2", "space_group": "Imma", "share_of_atoms": 0.375, "formation_energy_eV_per_atom": -0.4, "structure_is_from": "the Materials Project"}, {"formula": "La5Ru3Zn2", "space_group": "I2_13", "share_of_atoms": 0.179, "formation_energy_eV_per_atom": -0.392, "structure_is_by_analogy": true}], "energy_above_that_mixture_meV_per_atom": 50}, "notes_on_the_results": {"notes": ["No lower state came from starting with parallel or opposed spins. The first, coarse run had moments, which died in the relaxation."]}, "run_times": {"relaxation_and_ground_state": ["The learned potential PET-MAD, first guess at the structure, which DFT may not use (7 atoms): 15 s on 4 vCPUs (AMD EPYC).", "r²SCAN single point, 14 runs (7 atoms): from 10 s (196 k-points, light settings) to 68 s (196 k-points, spin-polarised, light settings) on 4 vCPUs (AMD EPYC), summing to 8.4 min.", "r²SCAN single point, 4 runs: from 9 s (7 atoms, 480 k-points) to 31 s (14 atoms, 98 k-points, spin-polarised, light settings) on 16 vCPUs (AMD EPYC), summing to 81 s.", "r²SCAN relaxation, 2 runs (7 atoms, 200 k-points, spin-polarised, 8 steps): 33 to 44 s each on 16 vCPUs (AMD EPYC).", "r²SCAN single point with band energies (7 atoms, 240 k-points, bands at 315 k-points): 16 s on 16 vCPUs (AMD EPYC).", "Together these used 81 vCPU-minutes."]}}